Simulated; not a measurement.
{"material": "amorphous Sr₀.₆La₀.₄O₀.₈₇N₀.₂₂ on GaN", "family": "amorphous insulators on GaN and silicon carbide", "design": {"channel": "GaN", "host": "Sr", "guest": "La", "share": 0.4, "nitrogen": 0.2}, "what": "one cell of amorphous Sr₀.₆La₀.₄O₀.₈₇N₀.₂₂", "formula": "La18Sr27N10O39", "method": "Quenched from the melt with the learned potential PET-MAD, which also gave the vibrations, and relaxed with its cell in r²SCAN (our DFT code). The gap with vibrations is from one snapshot, so its difference from the gap at rest is noisy. A gap is at Γ. It passes over one filled level for every 20 anions, and up to as many empty ones that are spread over fewer than ten atoms. The optical permittivity is from r²SCAN in VASP.", "check_against_measurements": {"summary": "Barriers for holes were compared with 18 photoemission values from three groups, mostly of simple oxides on GaN. A change of insulator within one group's values was 0.63 eV off, against 1.03 eV for predicting no change, but among the metal oxides alone it was hardly better than predicting no change. Barriers for electrons failed the same check (1.6 eV off, no better than no change), and oxynitrides, the interface's own dipole and the other properties are unchecked.", "properties": {"barrier for holes": {"bar": "missed, with an error in a change of 0.63 eV, where 0.5 was allowed and predicting no change gives 1.03", "least_change_taken_as_resolved": "0.65 eV"}}, "failed": {"barrier for electrons": "an error in a change of 1.63 eV, against a bar of 0.50 and 1.60 for predicting no change"}}, "known_limit": "Against 12 measured cases on GaN and SiC, ten of this method's conduction edges were within about 0.8 eV, as often high as low. MgO's was about 3 eV too low, and that of an oxide of Al and Ti 1.5 eV too high. So a change in the barrier for electrons between insulators was no better than predicting none.", "caveats": ["By our own rule, a cell is partly crystallised if its cations' strongest Bragg peak is over half a perfect crystal's. Glassy ones have 0.15 to 0.4 of it, and some lie between.", "The hybrid's gaps of these glasses can miss those of real films by about 2 eV either way. Silica's is 9.9 eV against a measured 8.9 (Afanas'ev and Stesmans, 2000), and MgO's barriers on GaN are 2.3 eV for holes and 0.1 for electrons, against a measured 1.2 and 2.8 (Supardan and colleagues, 2019)."], "quench_ps": 13.8, "partly_crystallised": false, "density_g_cm3": 5.111, "optical_permittivity_zz": 4.4, "gap_ev": {"r2scan": 1.722, "hse06": 2.43, "dielectric_dependent_pbe0": 2.98, "dielectric_dependent_pbe0_with_vibrations": 2.625}, "cations": {"La": {"anions_around": 5.222, "median_bond_angstrom": 2.456}, "Sr": {"anions_around": 5.333, "median_bond_angstrom": 2.549}}, "largest_force_left_ev_angstrom": 0.035, "structure_from_learned_potential": {"lattice_angstrom": [[12.264, 0.0, 0.0], [0.0, 12.264, 0.0], [0.0, 0.0, 12.264]], "sites_fractional": [["La", 0.9645, 0.7188, 0.4504], ["O", 0.1249, 0.8702, 0.7903], ["La", 0.7384, 0.4823, 0.4007], ["La", 0.2523, 0.462, 0.0578], ["O", 0.2056, 0.0863, 0.4795], ["La", 0.3521, 0.7412, 0.4568], ["La", 0.3278, 0.9736, 0.3194], ["O", 0.4152, 0.5699, 0.0672], ["Sr", 0.6995, 0.8031, 0.8895], ["Sr", 0.2558, 0.2524, 0.3432], ["Sr", 0.4726, 0.584, 0.8706], ["O", 0.3074, 0.5415, 0.461], ["O", 0.0598, 0.3084, 0.29], ["Sr", 0.7072, 0.2023, 0.5928], ["O", 0.5984, 0.0417, 0.6525], ["La", 0.0541, 0.9701, 0.402], ["O", 0.3589, 0.7524, 0.2652], ["La", 0.894, 0.2198, 0.3645], ["O", 0.7108, 0.8932, 0.2128], ["N", 0.2377, 0.3619, 0.599], ["O", 0.3675, 0.0446, 0.7675], ["Sr", 0.9616, 0.4609, 0.1913], ["O", 0.7128, 0.412, 0.5881], ["Sr", 0.0263, 0.8467, 0.9622], ["La", 0.5486, 0.1101, 0.8164], ["Sr", 0.2057, 0.9016, 0.6091], ["O", 0.7217, 0.1248, 0.4164], ["Sr", 0.5845, 0.2399, 0.3144], ["N", 0.3456, 0.3601, 0.1849], ["N", 0.2109, 0.8042, 0.0518], ["Sr", 0.468, 0.8669, 0.7061], ["Sr", 0.7905, 0.7007, 0.1908], ["N", 0.424, 0.9191, 0.4764], ["N", 0.1869, 0.8332, 0.4018], ["La", 0.0675, 0.1895, 0.116], ["Sr", 0.4115, 0.1088, 0.5717], ["N", 0.9734, 0.8927, 0.5592], ["N", 0.6806, 0.562, 0.84], ["Sr", 0.8241, 0.0907, 0.8955], ["Sr", 0.2534, 0.7379, 0.8623], ["O", 0.8346, 0.6557, 0.5751], ["Sr", 0.213, 0.055, 0.8913], ["La", 0.8446, 0.5562, 0.9439], ["O", 0.6491, 0.8064, 0.6952], ["O", 0.6904, 0.2439, 0.8679], ["La", 0.4464, 0.4103, 0.5227], ["O", 0.3031, 0.7345, 0.6529], ["O", 0.1209, 0.1802, 0.7638], ["Sr", 0.3793, 0.5465, 0.276], ["O", 0.5728, 0.2554, 0.1131], ["O", 0.7811, 0.3386, 0.2856], ["O", 0.4775, 0.5059, 0.6859], ["La", 0.8806, 0.9565, 0.1578], ["N", 0.9792, 0.3389, 0.0321], ["O", 0.245, 0.1185, 0.2053], ["O", 0.2635, 0.4995, 0.8505], ["O", 0.0684, 0.5916, 0.5555], ["Sr", 0.3231, 0.3097, 0.7819], ["O", 0.2504, 0.2601, 0.9703], ["Sr", 0.1211, 0.4715, 0.406], ["O", 0.4344, 0.2445, 0.4372], ["N", 0.8654, 0.7309, 0.0103], ["O", 0.7598, 0.511, 0.113], ["O", 0.8875, 0.5878, 0.3321], ["Sr", 0.9106, 0.4766, 0.6257], ["Sr", 0.6536, 0.6266, 0.644], ["N", 0.5597, 0.4795, 0.3573], ["La", 0.3854, 0.2052, 0.1035], ["Sr", 0.9624, 0.7307, 0.7227], ["O", 0.6455, 0.9917, 0.9209], ["La", 0.1142, 0.2277, 0.5851], ["O", 0.4884, 0.0521, 0.2502], ["La", 0.7705, 0.9317, 0.6349], ["La", 0.1542, 0.7429, 0.2173], ["Sr", 0.0712, 0.3617, 0.8624], ["O", 0.9762, 0.0813, 0.262], ["La", 0.2293, 0.5494, 0.6539], ["Sr", 0.6114, 0.9594, 0.3778], ["O", 0.9735, 0.8293, 0.2753], ["O", 0.0155, 0.0399, 0.9938], ["O", 0.9841, 0.5337, 0.7969], ["O", 0.4986, 0.2635, 0.6985], ["Sr", 0.0012, 0.0157, 0.7286], ["O", 0.8352, 0.1014, 0.6903], ["O", 0.9611, 0.319, 0.5165], ["O", 0.1579, 0.5486, 0.2131], ["Sr", 0.4104, 0.7772, 0.0791], ["Sr", 0.7692, 0.2992, 0.0656], ["La", 0.6348, 0.3917, 0.7649], ["O", 0.447, 0.7711, 0.883], ["Sr", 0.5697, 0.4566, 0.139], ["O", 0.8607, 0.8908, 0.7967], ["O", 0.8007, 0.1111, 0.0968], ["Sr", 0.6217, 0.0434, 0.106]]}, "structure_after_r2scan": {"lattice_angstrom": [[11.454, -0.705, -0.322], [-0.705, 12.682, 0.076], [-0.322, 0.076, 12.646]], "sites_fractional": [["La", 0.9617, 0.7197, 0.4511], ["O", 0.1115, 0.8488, 0.7961], ["La", 0.7684, 0.4661, 0.4253], ["La", 0.244, 0.4535, 0.0818], ["O", 0.1638, 0.1078, 0.4938], ["La", 0.3264, 0.7628, 0.4547], ["La", 0.3098, 0.9571, 0.2737], ["O", 0.4645, 0.5821, 0.0976], ["Sr", 0.6946, 0.8124, 0.8914], ["Sr", 0.2439, 0.2399, 0.3382], ["Sr", 0.4829, 0.576, 0.9019], ["O", 0.351, 0.5677, 0.4756], ["O", 0.0598, 0.3138, 0.3302], ["Sr", 0.7228, 0.2194, 0.6008], ["O", 0.5984, 0.0504, 0.6562], ["La", 0.0359, 0.9712, 0.4106], ["O", 0.3537, 0.7509, 0.2677], ["La", 0.888, 0.2096, 0.3694], ["O", 0.6395, 0.8873, 0.1682], ["N", 0.2285, 0.3828, 0.5867], ["O", 0.3417, 0.0154, 0.729], ["Sr", 0.9634, 0.4379, 0.2048], ["O", 0.6907, 0.4217, 0.6021], ["Sr", 0.0319, 0.8705, 0.9671], ["La", 0.5333, 0.1268, 0.8063], ["Sr", 0.1983, 0.8853, 0.6308], ["O", 0.7049, 0.1209, 0.4256], ["Sr", 0.5804, 0.2309, 0.3142], ["N", 0.3573, 0.3491, 0.1782], ["N", 0.2081, 0.7879, 0.0557], ["Sr", 0.4721, 0.8682, 0.7416], ["Sr", 0.7716, 0.6618, 0.2059], ["N", 0.4114, 0.9351, 0.4352], ["N", 0.1502, 0.8294, 0.3776], ["La", 0.0352, 0.1591, 0.1104], ["Sr", 0.408, 0.0953, 0.5535], ["N", 0.9629, 0.8897, 0.5692], ["N", 0.7063, 0.5862, 0.8323], ["Sr", 0.8294, 0.0888, 0.8765], ["Sr", 0.2248, 0.7108, 0.8772], ["O", 0.8272, 0.6327, 0.5641], ["Sr", 0.2317, 0.069, 0.871], ["La", 0.8626, 0.5899, 0.9527], ["O", 0.6508, 0.806, 0.6883], ["O", 0.715, 0.2558, 0.8518], ["La", 0.4609, 0.4026, 0.5247], ["O", 0.3196, 0.7464, 0.6514], ["O", 0.1389, 0.2103, 0.7649], ["Sr", 0.4056, 0.5633, 0.2895], ["O", 0.5862, 0.2494, 0.111], ["O", 0.787, 0.3285, 0.2868], ["O", 0.4652, 0.496, 0.7085], ["La", 0.8375, 0.9183, 0.1637], ["N", 0.0443, 0.3409, 0.0486], ["O", 0.2198, 0.1058, 0.1992], ["O", 0.2698, 0.4795, 0.8816], ["O", 0.0879, 0.6032, 0.5565], ["Sr", 0.3298, 0.3251, 0.7723], ["O", 0.3886, 0.1957, 0.9137], ["Sr", 0.1331, 0.4808, 0.4216], ["O", 0.4329, 0.2484, 0.4379], ["N", 0.8575, 0.7623, 0.0444], ["O", 0.7824, 0.4911, 0.0918], ["O", 0.9141, 0.5785, 0.3246], ["Sr", 0.9294, 0.4984, 0.6453], ["Sr", 0.6346, 0.6302, 0.6369], ["N", 0.5859, 0.4765, 0.3632], ["La", 0.3852, 0.196, 0.1008], ["Sr", 0.9211, 0.7538, 0.7205], ["O", 0.6213, 0.9926, 0.8998], ["La", 0.0869, 0.2432, 0.5892], ["O", 0.4797, 0.0611, 0.2236], ["La", 0.7552, 0.9533, 0.6239], ["La", 0.1457, 0.7178, 0.2075], ["Sr", 0.0695, 0.3785, 0.8624], ["O", 0.9476, 0.0633, 0.2699], ["La", 0.27, 0.5595, 0.6539], ["Sr", 0.6009, 0.9577, 0.3484], ["O", 0.8622, 0.8194, 0.3112], ["O", 0.0425, 0.0603, 0.9586], ["O", 0.0034, 0.558, 0.8202], ["O", 0.5006, 0.2676, 0.6841], ["Sr", 0.0197, 0.0181, 0.7257], ["O", 0.8672, 0.1148, 0.6748], ["O", 0.9103, 0.329, 0.5293], ["O", 0.1774, 0.5398, 0.2288], ["Sr", 0.4414, 0.7735, 0.0915], ["Sr", 0.7746, 0.2963, 0.0425], ["La", 0.6381, 0.4063, 0.7713], ["O", 0.4485, 0.7506, 0.8964], ["Sr", 0.5773, 0.4367, 0.1603], ["O", 0.8568, 0.9126, 0.8015], ["O", 0.8218, 0.1106, 0.0708], ["Sr", 0.6129, 0.0544, 0.0775]]}, "run_times": ["r²SCAN and HSE06 on the channel's crystal in our DFT code (4 atoms): 11 s on 16 vCPUs (Intel Xeon).", "melt, quench and vibrations of the glass with PET-MAD, 6 runs (94 atoms): 2,348 to 2,632 s each on 4 vCPUs (AMD EPYC).", "r²SCAN relaxation of the glass in our DFT code, 6 runs (94 atoms): 159 to 2,312 s each on 16 vCPUs (AMD EPYC, Intel Xeon).", "levels of the glass in our DFT code, once with HSE06 and twice with dielectric-dependent PBE0, 6 runs (94 atoms): 285 to 1,768 s each on 16 vCPUs (AMD EPYC, Intel Xeon).", "melt and quench of the insulator on the channel with PET-MAD, 10 runs (281 atoms): 845 to 4,415 s each on 16 vCPUs (AMD EPYC, Intel Xeon).", "r²SCAN relaxation of the stack in our DFT code, 10 runs (371 atoms): 680 to 1,372 s each on 16 vCPUs (AMD EPYC, Intel Xeon)."]}